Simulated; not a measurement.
{"what": "The passage of one Zn atom through monolayer 1H-MoS₂ with Nb in place of one Mo.", "series": ["Metals through monolayer 1H-MoS₂ with Nb in place of one Mo (the metal changes)", "Zn through openings in monolayer 1H-MoS₂ (the opening changes)"], "method": "Plane-wave PAW DFT in our DFT code, with a smooth cutoff about 450 eV, Gaussian smearing of 0.01 eV, a dipole correction and a search for lower electronic states at each minimum and top. Structures, and every value that names no other method, are from r²SCAN+rVV10 on Γ alone, at its own lattice constant. The values of HSE06+rVV10, rev-vdW-DF2, RPBE are single points at those structures, and not their own minima or saddles. HSE06's rVV10 has our DFT code's own fitted damping. RPBE has no dispersion. Each value under energies includes the change that r²SCAN+rVV10 gave on a Γ-centred 3×3 k-mesh. The periodic cell is neutral, with one guest, and the sheet free-standing, with no substrate, metal film or field. Energies are static, with no zero-point or thermal terms, and with collinear spin and no spin–orbit coupling.", "search": "The learned potential PET-MAD-S 1.6 proposed the structures: it dropped the atom on up to ten spots of each face (or of one, where they're alike) and put it at 16 random places in the sheet, all within 2.4 Å of the defect's middle, and relaxed 14 ways through, of which 3 had their minima relaxed in DFT. The minima and tops given here were then relaxed in r²SCAN+rVV10, with every atom free and the cell fixed, the tops by a climbing elastic band. The atom was also dropped into the widest channel in r²SCAN+rVV10 itself. The path is the lowest over all those hops, which may be joined through copies by symmetry. Hops that looked far lower than the highest weren't climbed. No path was tried on which the atom stays behind in place of one of the sheet's, so a lower route may exist.", "lab_check": "The barriers are unchecked, as we found no measured one for a metal's passage through a known opening. Against related measurements, mostly on supported sheets or bulk crystals, r²SCAN+rVV10 missed two of our marks. Taking a top under the free atom's energy plus 0.3 eV as passable, it gave 4 of 5 reported outcomes (3 of them inferred with DFT's help), but not the only one that was blocked, Au at bilayer silica. For K on graphene it gave a binding 46% (0.46 eV) stronger, and a height just over 7% lower, than those on graphite, against marks of 25% and 7%. It met our marks on 6 bond lengths in graphene's holes (1.2% off on average; 4 are EXAFS fits of N-doped carbon powders) and on adatoms' sites and magnetism (5 of 6 right, but not Co's site).", "known_errors": "The search can miss a lower path or minimum. A second one, with other random starts and twice the effort, moved 5 of 58 random cases' barriers by over 0.1 eV: one down by 0.4 eV (53%), and four up by 8 to 14%. Another learned potential led DFT to a barrier over 0.1 eV lower in 2 of 27 (by 4 to 5%), and to such a deeper minimum in 1 of 28 (by 7% of its binding). Cells about twice as large moved 10 barriers by 0.05 eV on average (1.5% of their mean, but 45% of the smallest), and their binding energies by up to 7%, though the cases that depend most on the k-mesh weren't among them. In 4 cases VASP, on the same structures, differed by up to 0.02 eV in the barrier (at most 8%) and up to 0.13 eV in the binding energy (29% of that one).", "definitions": "A minimum counts if the guest has pulled none of the sheet's atoms from its place and lies within 3.2 Å of the defect's axis, or else only where no other was found. A landing is the lowest such one that an atom dropped from that side relaxed into, which can lie within the sheet, or at which the proposed paths stopped at over 2.1 Å from the middle on that side, if the way from there has the same top. A barrier is the path's top over that landing, so it leaves out the energy to get away again afterwards. The binding energy is the free atom's and the empty sheet's, less that of the deepest minimum that counts, which needn't lie on the path. A height is over the sheet's middle plane, as that lies about the atom. The solid metal is hcp Zn.", "empty_sheet": {"cell": "Mo26S54Nb1", "unstrained_lattice_constant_A": 3.172, "faces_are_alike": true, "widest_straight_channel_radius_to_the_nuclei_A": 1.82, "cell_moment_muB": {"r²SCAN+rVV10": 1.0, "HSE06+rVV10": 1.0, "rev-vdW-DF2": 1.0, "RPBE": 1.0}, "highest_filled_and_lowest_empty_level_from_the_upper_vacuum_eV": {"r²SCAN+rVV10": [-6.12, -5.98], "HSE06+rVV10": [-6.37, -6.03]}, "about": "This is the lowest form that was found from starts near the plain cut. One whose atoms have hopped to other sites could be lower.", "largest_move_as_the_opening_relaxed_A": 0.05}, "free_atom_moment_muB": {"r²SCAN+rVV10": 0.0, "HSE06+rVV10": 0.0, "rev-vdW-DF2": 0.0, "RPBE": 0.0}, "energies": {"barrier_from_above_eV": {"r²SCAN+rVV10": 5.18, "HSE06+rVV10": 4.98, "rev-vdW-DF2": 5.25, "RPBE": 5.54}, "binding_energy_eV": {"r²SCAN+rVV10": 1.02, "HSE06+rVV10": 1.07, "rev-vdW-DF2": 0.52, "RPBE": 0.12}, "top_over_the_free_atom_eV": {"r²SCAN+rVV10": 4.16, "HSE06+rVV10": 3.91, "rev-vdW-DF2": 4.73, "RPBE": 5.41}, "deepest_minimum_over_the_solid_metal_eV": {"r²SCAN+rVV10": 0.67}, "top_over_the_solid_metal_eV": {"r²SCAN+rVV10": 5.85}, "deepest_minimum_over_an_adatom_on_the_perfect_sheet_eV": {"r²SCAN+rVV10": -0.83, "HSE06+rVV10": -0.86, "rev-vdW-DF2": -0.36, "RPBE": -0.28}, "top_over_an_adatom_on_the_perfect_sheet_eV": {"r²SCAN+rVV10": 4.36, "HSE06+rVV10": 4.12, "rev-vdW-DF2": 4.89, "RPBE": 5.26}}, "agreement": {"barrier_from_above": "The 4 functionals span 0.56 eV (11% of r²SCAN+rVV10's value), and agree on the sign.", "binding_energy": "The 4 functionals span 0.95 eV (93% of r²SCAN+rVV10's value), and agree on the sign.", "top_over_the_free_atom": "The 4 functionals span 1.50 eV (36% of r²SCAN+rVV10's value), and agree on the sign."}, "rates": {"about": "log₁₀ of the passages a second of an atom at the upper landing, by Arrhenius's law with an assumed, and not calculated, attempt frequency of 10¹³ per second. It leaves out getting away on the far side, and the atom's leaving by easier ways.", "at_100_C": {"r²SCAN+rVV10": -57.0, "HSE06+rVV10": -54.3, "rev-vdW-DF2": -57.9, "RPBE": -61.8, "spread_in_decades": 7.6}, "at_400_C": {"r²SCAN+rVV10": -25.8, "HSE06+rVV10": -24.3, "rev-vdW-DF2": -26.3, "RPBE": -28.5, "spread_in_decades": 4.2}}, "landing_from_above": {"height_A": 3.1, "nearest_neighbours_A": {"S": [2.44, 2.44, 2.44], "Nb": [3.11]}, "guest_hirshfeld_moment_muB": 0.65, "guest_bader_charge_e": 0.61, "largest_move_of_a_sheet_atom_A": 0.05, "cell_moment_muB": {"r²SCAN+rVV10": 1.0, "HSE06+rVV10": 1.0, "rev-vdW-DF2": 1.0, "RPBE": 1.0}, "highest_filled_and_lowest_empty_level_from_the_upper_vacuum_eV": {"r²SCAN+rVV10": [-5.64, -4.59], "HSE06+rVV10": [-5.75, -4.42]}}, "top_of_the_path": {"height_A": -0.0, "nearest_neighbours_A": {"S": [2.24, 2.24], "Mo": [2.4, 2.46, 2.71], "Nb": [3.02]}, "guest_hirshfeld_moment_muB": 0.04, "guest_bader_charge_e": 0.56, "sheet_bonds_opened": ["Mo–Nb from 3.20 to 4.53 Å", "Mo–S from 2.40 to 4.00 Å", "Mo–S from 2.40 to 4.00 Å"], "sheet_bonds_made": ["Mo–S from 3.96 to 2.52 Å", "Mo–S from 3.96 to 2.52 Å"], "largest_move_of_a_sheet_atom_A": 1.47, "cell_moment_muB": {"r²SCAN+rVV10": 1.0, "HSE06+rVV10": 1.0, "rev-vdW-DF2": 1.0, "RPBE": 1.0}, "highest_filled_and_lowest_empty_level_from_the_upper_vacuum_eV": {"r²SCAN+rVV10": [-5.63, -5.32], "HSE06+rVV10": [-5.93, -5.23]}, "energy_of_bending_the_sheet_alone_eV": 6.26}, "path": {"about": "From above to below, in r²SCAN+rVV10, without the finer mesh. Energies count from the landing from above, and the images' include the smearing's entropy.", "steps": [{"minimum_eV": 0.0, "height_A": 3.1, "nearest_neighbours_A": {"S": [2.44, 2.44, 2.44], "Nb": [3.11]}}, {"hop": "not climbed, as it looked far lower than the highest"}, {"minimum_eV": 0.16, "height_A": 3.24, "nearest_neighbours_A": {"S": [2.47, 2.47, 2.54]}}, {"hop": "climbed", "top_eV": 5.12, "images_height_A": [3.24, 3.18, 3.35, 2.41, 1.06, -0.0, -1.42, -2.9, -3.24], "images_eV": [0.16, 0.11, 0.22, 1.5, 4.69, 5.12, 4.17, 0.47, 0.16], "images_cell_moment_muB": [1.0, 1.0, 1.0, 1.0, 1.0, 1.0, 1.0, 1.0, 1.0]}, {"minimum_eV": 0.16, "height_A": -3.24, "nearest_neighbours_A": {"S": [2.47, 2.47, 2.54]}}, {"hop": "not climbed, as it looked far lower than the highest"}, {"minimum_eV": 0.0, "height_A": -3.1, "nearest_neighbours_A": {"S": [2.44, 2.44, 2.44], "Nb": [3.11]}}], "crosses_this_far_from_the_axis_A": 3.0, "higher_paths_tops_eV": [5.5, 5.6]}, "structures": {"about": "Cartesian positions in Å, from r²SCAN+rVV10, of the guest and of 24 of the sheet's atoms about its way.", "cell": [[14.276, 8.242, 0.0], [-14.276, 8.242, 0.0], [0.0, 0.0, 17.0]], "empty": ["Mo 3.20 -0.01 0.00", "Mo -4.76 2.75 0.00", "S -3.17 1.83 1.55", "S -3.17 1.83 -1.55", "Nb 0.00 0.00 0.00", "S 1.63 -0.94 1.56", "S 1.63 -0.94 -1.56", "Mo -1.59 2.78 0.00", "S 0.00 1.88 1.56", "S 0.00 1.88 -1.56", "Mo 1.59 2.78 0.00", "Mo -1.61 -2.77 0.00", "S 0.00 -3.66 1.55", "S 0.00 -3.66 -1.55", "Mo 1.61 -2.77 0.00", "Mo -4.78 -2.76 0.00", "S -3.19 -3.68 1.55", "S -3.19 -3.68 -1.55", "Mo -6.36 -0.01 0.00", "S -4.78 -0.92 1.55", "S -4.78 -0.92 -1.55", "Mo -3.20 -0.01 0.00", "S -1.63 -0.94 1.56", "S -1.63 -0.94 -1.56"], "landing_from_above": ["Zn 0.00 0.00 3.12", "Mo 3.20 0.01 0.01", "Mo -4.77 2.75 0.00", "S -3.19 1.84 1.56", "S -3.18 1.83 -1.55", "Nb 0.00 0.00 0.01", "S 1.66 -0.96 1.60", "S 1.62 -0.93 -1.55", "Mo -1.61 2.77 0.01", "S 0.00 1.91 1.60", "S 0.00 1.87 -1.55", "Mo 1.61 2.77 0.01", "Mo -1.59 -2.78 0.01", "S 0.00 -3.69 1.56", "S 0.00 -3.67 -1.55", "Mo 1.59 -2.78 0.01", "Mo -4.76 -2.75 0.00", "S -3.19 -3.69 1.56", "S -3.17 -3.67 -1.56", "Mo -6.36 0.00 0.00", "S -4.79 -0.92 1.56", "S -4.77 -0.91 -1.56", "Mo -3.20 0.01 0.01", "S -1.66 -0.96 1.60", "S -1.62 -0.93 -1.55"], "top_of_the_path": ["Zn -2.85 -0.98 0.00", "Mo 3.20 -0.04 0.00", "Mo -4.72 3.28 0.00", "S -3.23 2.17 1.61", "S -3.23 2.17 -1.61", "Nb 0.04 -0.11 0.00", "S 1.67 -1.00 1.57", "S 1.67 -1.00 -1.57", "Mo -1.62 2.88 0.00", "S -0.09 1.82 1.55", "S -0.09 1.82 -1.55", "Mo 1.54 2.71 0.00", "Mo -1.42 -2.99 0.00", "S 0.14 -3.81 1.58", "S 0.14 -3.81 -1.58", "Mo 1.67 -2.84 0.00", "Mo -4.78 -2.89 0.00", "S -3.14 -3.76 1.55", "S -3.14 -3.76 -1.55", "Mo -6.59 -0.25 0.00", "S -4.82 -0.98 1.55", "S -4.82 -0.98 -1.55", "Mo -4.38 0.88 0.00", "S -1.39 -1.17 1.68", "S -1.39 -1.17 -1.68"]}, "run_times": ["relaxation with r²SCAN+rVV10 in our DFT code (3 atoms): 6 s on 8 vCPUs (AMD EPYC).", "starting structures, relaxed by the learned potential PET-MAD-S 1.6 (81 atoms): 45 s on 4 vCPUs (AMD EPYC).", "r²SCAN+rVV10 relaxations in our DFT code, with searches for lower electronic states, 10 runs (81 to 82 atoms): 93 to 182 s each on 16 vCPUs (AMD EPYC, Intel Xeon).", "a search for resting places and paths, by the learned potential PET-MAD-S 1.6 (82 atoms): 1,017 s on 8 vCPUs (AMD EPYC).", "r²SCAN+rVV10 climbing elastic band in our DFT code, with a search for lower electronic states at its top, 3 runs (82 atoms): 934 to 2,097 s each on 16 vCPUs (AMD EPYC, Intel Xeon).", "single points in our DFT code, with searches for lower electronic states, by r²SCAN+rVV10, rev-vdW-DF2, RPBE, 4 runs (1 to 82 atoms): 27 to 1,228 s each on 16 vCPUs (AMD EPYC, Intel Xeon).", "HSE06+rVV10 single point in our DFT code, started from r²SCAN+rVV10's, with searches for lower electronic states, 2 runs (82 atoms): 24 to 39 s each on one H100.", "single points in our DFT code, with searches for lower electronic states, by r²SCAN+rVV10 (81 atoms): 251 s on 16 vCPUs (AMD EPYC).", "HSE06+rVV10 single point in our DFT code, started from r²SCAN+rVV10's, with searches for lower electronic states, 2 runs (1 to 81 atoms): 12 to 78 s each on one H200.", "r²SCAN+rVV10 relaxation of the solid metal in our DFT code (2 atoms): 20 s on 8 vCPUs (AMD EPYC)."]}